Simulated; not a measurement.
{"material": "Fm-3m ZrN(100) on Pm-3m NiAl(110)", "family": "joints between two conductors", "design": {"substrate": "NiAl", "film": "ZrN", "fit": 1}, "method": "One abrupt interface between two stoichiometric slabs in vacuum, at 0 K, with the film strained to the substrate. Each crystal was relaxed beforehand in r²SCAN+rVV10 in VASP. The learned potential PET-MAD ranked its faces and endings, and with D3 chose the arrangement, and but for a ferromagnet set the film's thinning and inner displacements and each slab's far face, which DFT holds as they are. r²SCAN+rVV10 in our DFT code (PAW, 480 eV, dipole correction) relaxed up to 6 Å on each side of the interface, and the same atoms of each slab alone, for up to three pairs of endings. The values are those of the pair with the highest work of separation less what its two cuts cost in the potential.", "check_against_measurements": {"summary": "The works were compared with published values for 30 pairs. The 6 pairs of solid elements, whose values rest on estimated surface energies, were 0.27 J/m² off (root mean square), but the 24 of a metal on a carbide, nitride or boride, mostly measured as liquid drops and then raised by 28% (the median by which the solid metals' calculated surface energies exceed their liquids' measured surface tensions), were 1.3 J/m² too high on average, and their differences hardly beat predicting none (1.15 against 1.26 J/m²). The work functions of 41 faces, nearly all of elements, were 0.31 eV off, and 0.11 eV too low on average. Works between other compounds, and the distance, are unchecked. About a fifth of the library was added after this comparison: most of its magnets, ordered alloys and semimetals, every crystal of over 24 atoms, and those with Pr, Nd or a noble gas.", "properties": {"work of separation": {"bar": "missed, with an error in a change of 1.18 J/m², against a bar of 0.45 and 1.44 for predicting no change", "least_change_taken_as_resolved": "1.45 J/m²"}, "contact potential": {"bar": "missed, with an error in a change of 0.41 eV, against a bar of 0.30 and 0.82 for predicting no change", "least_change_taken_as_resolved": "0.45 eV"}}}, "warnings": ["Nothing tests whether the two crystals would react, or whether this interface could be grown. Other faces, endings or oxygen contents can give very different values."], "substrate": {"formula": "NiAl", "space_group": "Pm-3m", "lattice_lengths_A": [2.857, 2.857, 2.857], "face": "(110)", "cells_in_the_ending": 1, "outer_planes_before_relaxing": "NiAl, NiAl at 2.0 Å", "bare_work_function_eV": 4.93}, "film": {"formula": "ZrN", "space_group": "Fm-3m", "lattice_lengths_A": [4.58, 4.58, 4.58], "face": "(100)", "cells_in_the_ending": 1, "outer_planes_before_relaxing": "ZrN, ZrN at 2.3 Å", "bare_work_function_eV": 2.16}, "fit": "9 cells of ZrN(100) on 8 of NiAl(110), with [02-1] along [1-11], in 92.4 Å² and 204 atoms; the film is strained by +1.9% and −4.0% in the plane and +0.5% along its normal", "values": {"work_of_separation_J_per_m2": 2.16, "shortest_distance_across_A": 1.99, "contact_potential_eV": -2.77}, "standard_errors": {}, "definitions": {"work_of_separation_J_per_m2": "The energy to part the interface into two relaxed slabs, with the film still strained.", "shortest_distance_across_A": "The shortest distance between an atom of the substrate and one of the film.", "contact_potential_eV": "The film's work function less the substrate's, on the bare faces that join."}, "search": ["the learned potential PET-MAD, with D3's dispersion, relaxed 32 placings, and has a work of separation of 2.04 J/m² for this one", "NiAl ends, before relaxing and in one cell of its face, in NiAl, NiAl at 2.0 Å", "ZrN ends, before relaxing and in one cell of its face, in ZrN, ZrN at 2.3 Å"], "other_endings": [], "bonding": "shortest distance across 1.99 Å (N–Ni, the film's atom first); contacts within 1.17 times their covalent radii and 0.7 Å of both atoms' shortest: N–Ni 2.2 per nm² at 1.99 Å, Zr–Ni 10.8 per nm² at 2.59–3.41 Å, Zr–Al 11.9 per nm² at 2.94–3.36 Å", "structure": {"cell_A": [[5.714, 8.082, 0.0], [-5.714, 8.082, 0.0], [0.0, 0.0, 38.4]], "symbols": "Ni Al Ni Al Ni Al Ni Al Ni Al Ni Al Ni Al Ni Al Ni Al Ni Al Ni Al Ni Al Ni Al Ni Al Ni Al Ni Al Ni Al Ni Al Ni Al Ni Al Ni Al Ni Al Ni Al Ni Al Ni Al Ni Al Ni Al Ni Al Ni Al Ni Al Ni Al Ni Al Ni Al Ni Al Ni Al Ni Al Ni Al Ni Al Ni Al Ni Al Ni Al Ni Al Ni Al Ni Al Ni Al Ni Al Ni Al Ni Al Zr N Zr N Zr N Zr N Zr N Zr N Zr N Zr N Zr N Zr N Zr N Zr N Zr N Zr N Zr N Zr N Zr N Zr N Zr N Zr N Zr N Zr N Zr N Zr N Zr N Zr N Zr N Zr N Zr N Zr N Zr N Zr N Zr N Zr N Zr N Zr N Zr N Zr N Zr N Zr N Zr N Zr N Zr N Zr N Zr N Zr N Zr N Zr N Zr N Zr N Zr N Zr N Zr N Zr N", "substrate_atoms": 96, "positions_from_the_learned_potential_A": [[-2.86, 6.06, 7.08], [-1.43, 4.04, 6.95], [2.86, 12.12, 9.06], [-1.43, 6.06, 9.01], [-2.86, 6.06, 11.03], [-1.43, 4.04, 11.04], [-2.87, 4.06, 13.07], [-1.43, 6.07, 13.03], [-2.87, 6.1, 14.98], [-1.5, 4.05, 15.11], [-2.71, 4.12, 17.9], [-1.4, 6.08, 17.02], [-2.86, 10.1, 7.08], [-1.43, 8.09, 6.95], [-2.86, 8.08, 9.06], [-1.43, 10.1, 9.01], [-2.86, 10.1, 11.03], [-1.43, 8.08, 11.04], [-2.87, 8.11, 13.04], [-1.41, 10.1, 13.05], [-2.86, 10.1, 15.02], [-1.43, 8.1, 15.03], [-2.85, 8.1, 17.04], [-1.39, 10.11, 16.99], [0.0, 2.02, 7.08], [-4.29, 8.09, 6.95], [5.71, 8.08, 9.06], [1.43, 2.02, 9.01], [0.0, 2.02, 11.03], [-4.29, 8.08, 11.04], [5.7, 8.08, 13.06], [1.4, 2.02, 13.05], [-0.11, 2.01, 15.06], [-4.3, 8.09, 15.08], [-0.01, 16.14, 17.05], [1.39, 2.03, 17.01], [0.0, 6.06, 7.08], [1.43, 4.04, 6.95], [-0.0, 4.04, 9.06], [1.43, 6.06, 9.01], [0.0, 6.06, 11.03], [1.43, 4.04, 11.04], [-0.02, 4.05, 13.05], [1.43, 6.05, 13.03], [-0.01, 6.06, 15.02], [1.42, 4.02, 15.04], [-0.02, 4.02, 16.97], [1.4, 6.04, 17.01], [0.0, 10.1, 7.08], [1.43, 8.09, 6.95], [-0.0, 8.08, 9.06], [1.43, 10.1, 9.01], [0.0, 10.1, 11.03], [1.43, 8.08, 11.04], [0.01, 8.08, 13.05], [1.44, 10.1, 13.02], [0.11, 10.11, 15.05], [1.51, 8.07, 15.11], [0.01, 8.1, 16.95], [1.48, 10.14, 17.13], [0.0, 14.14, 7.08], [1.43, 12.13, 6.95], [-0.0, 12.12, 9.06], [1.43, 14.14, 9.01], [0.0, 14.14, 11.03], [1.43, 12.12, 11.04], [0.01, 12.12, 13.06], [1.41, 14.15, 13.04], [0.0, 14.15, 15.09], [1.48, 12.14, 15.14], [0.01, 12.15, 17.05], [-4.23, 6.07, 17.13], [2.86, 6.06, 7.08], [-1.43, 12.13, 6.95], [2.86, 4.04, 9.06], [4.28, 6.06, 9.01], [2.86, 6.06, 11.03], [-1.43, 12.12, 11.04], [-2.85, 12.1, 13.04], [-1.41, 14.13, 13.04], [2.87, 6.02, 14.98], [-1.41, 12.11, 15.07], [-2.86, 12.11, 17.02], [4.22, 6.06, 17.12], [2.86, 10.1, 7.08], [4.29, 8.09, 6.95], [2.86, 8.08, 9.06], [4.28, 10.1, 9.01], [2.86, 10.1, 11.03], [4.29, 8.08, 11.04], [2.87, 8.06, 13.07], [4.28, 10.1, 13.02], [2.86, 10.1, 14.95], [4.24, 8.06, 15.14], [2.66, 7.98, 17.91], [4.22, 10.05, 17.13], [-1.94, 8.73, 31.25], [-1.62, 10.98, 31.45], [-4.17, 9.18, 29.06], [-1.94, 8.73, 29.09], [-1.94, 8.73, 26.78], [-2.26, 6.49, 26.78], [-4.17, 9.18, 24.47], [-1.94, 8.73, 24.47], [-1.93, 8.73, 22.18], [-4.16, 9.18, 22.11], [-4.15, 9.14, 19.81], [-1.94, 8.72, 20.0], [0.6, 10.53, 31.25], [0.92, 12.77, 31.45], [-1.63, 10.98, 29.06], [0.6, 10.53, 29.09], [0.6, 10.53, 26.78], [0.28, 8.28, 26.78], [-1.63, 10.98, 24.47], [0.6, 10.53, 24.47], [0.59, 10.51, 22.17], [-1.63, 10.98, 22.1], [-1.65, 11.01, 19.81], [0.58, 10.47, 19.99], [-2.58, 4.24, 31.25], [-2.26, 6.49, 31.45], [0.91, 12.77, 29.06], [-2.58, 4.24, 29.09], [-2.58, 4.24, 26.78], [2.82, 10.08, 26.78], [0.91, 12.77, 24.47], [-2.58, 4.24, 24.47], [-2.57, 4.24, 22.18], [0.92, 12.76, 22.09], [0.87, 12.73, 19.74], [-2.57, 4.23, 19.92], [-0.04, 6.04, 31.25], [0.28, 8.28, 31.45], [-2.26, 6.49, 29.06], [-0.04, 6.04, 29.09], [-0.04, 6.04, 26.78], [-0.36, 3.79, 26.78], [-2.26, 6.49, 24.47], [-0.04, 6.04, 24.47], [-0.04, 6.04, 22.14], [-2.26, 6.48, 22.1], [-2.31, 6.51, 19.79], [-0.04, 6.04, 19.98], [2.5, 7.84, 31.25], [2.82, 10.08, 31.45], [0.28, 8.28, 29.06], [2.5, 7.83, 29.09], [2.5, 7.84, 26.78], [2.18, 5.59, 26.78], [0.28, 8.28, 24.47], [2.5, 7.84, 24.47], [2.49, 7.84, 22.17], [0.28, 8.28, 22.12], [0.25, 8.27, 19.55], [2.49, 7.85, 19.92], [-0.67, 1.55, 31.25], [-0.35, 3.79, 31.45], [2.82, 10.08, 29.06], [-0.67, 1.55, 29.09], [-0.67, 1.55, 26.78], [4.72, 7.39, 26.78], [2.82, 10.08, 24.47], [-0.67, 1.55, 24.47], [-0.67, 1.56, 22.18], [2.82, 10.08, 22.12], [2.82, 10.08, 19.85], [-0.66, 1.6, 19.99], [1.87, 3.35, 31.25], [2.19, 5.59, 31.45], [-0.36, 3.79, 29.06], [1.87, 3.34, 29.09], [1.87, 3.35, 26.78], [-4.17, 9.18, 26.78], [-0.36, 3.79, 24.47], [1.87, 3.35, 24.47], [1.85, 3.35, 22.18], [-0.36, 3.8, 22.11], [-0.33, 3.81, 19.57], [1.86, 3.36, 19.99], [-1.31, 13.22, 31.25], [4.72, 7.39, 31.45], [2.18, 5.59, 29.06], [-1.31, 13.22, 29.09], [-1.31, 13.22, 26.78], [-1.63, 10.98, 26.78], [2.18, 5.59, 24.47], [-1.31, 13.22, 24.47], [-1.31, 13.23, 22.19], [2.18, 5.6, 22.09], [2.24, 5.57, 19.78], [-1.3, 13.24, 19.99], [-4.48, 6.94, 31.25], [-4.16, 9.18, 31.45], [4.72, 7.38, 29.06], [-4.48, 6.94, 29.09], [-4.48, 6.94, 26.78], [0.91, 12.77, 26.78], [4.72, 7.39, 24.47], [-4.48, 6.94, 24.47], [-4.49, 6.93, 22.19], [4.72, 7.4, 22.1], [4.76, 7.43, 19.76], [-4.49, 6.91, 19.99]], "relaxed_positions_A": [[-2.86, 6.06, 7.08], [-1.43, 4.04, 6.95], [2.86, 12.12, 9.06], [-1.43, 6.06, 9.01], [-2.86, 6.06, 11.03], [-1.43, 4.04, 11.04], [-2.87, 4.06, 13.07], [-1.43, 6.07, 13.03], [-2.88, 6.11, 14.98], [-1.51, 4.05, 15.13], [-2.68, 4.12, 17.94], [-1.41, 6.07, 17.01], [-2.86, 10.1, 7.08], [-1.43, 8.09, 6.95], [-2.86, 8.08, 9.06], [-1.43, 10.1, 9.01], [-2.86, 10.1, 11.03], [-1.43, 8.08, 11.04], [-2.87, 8.11, 13.05], [-1.41, 10.1, 13.05], [-2.86, 10.1, 15.04], [-1.43, 8.1, 15.05], [-2.84, 8.1, 17.07], [-1.39, 10.11, 17.0], [0.0, 2.02, 7.08], [-4.29, 8.09, 6.95], [5.71, 8.08, 9.06], [1.43, 2.02, 9.01], [0.0, 2.02, 11.03], [-4.29, 8.08, 11.04], [5.7, 8.08, 13.08], [1.4, 2.02, 13.05], [-0.11, 2.01, 15.07], [-4.3, 8.09, 15.08], [-0.01, 16.13, 17.06], [1.39, 2.01, 17.0], [0.0, 6.06, 7.08], [1.43, 4.04, 6.95], [-0.0, 4.04, 9.06], [1.43, 6.06, 9.01], [0.0, 6.06, 11.03], [1.43, 4.04, 11.04], [-0.03, 4.04, 13.07], [1.42, 6.05, 13.03], [-0.01, 6.06, 15.02], [1.42, 4.02, 15.05], [-0.02, 4.01, 17.0], [1.4, 6.04, 17.0], [0.0, 10.1, 7.08], [1.43, 8.09, 6.95], [-0.0, 8.08, 9.06], [1.43, 10.1, 9.01], [0.0, 10.1, 11.03], [1.43, 8.08, 11.04], [0.02, 8.08, 13.07], [1.43, 10.1, 13.02], [0.11, 10.11, 15.06], [1.5, 8.07, 15.13], [0.0, 8.1, 17.0], [1.48, 10.14, 17.12], [0.0, 14.14, 7.08], [1.43, 12.13, 6.95], [-0.0, 12.12, 9.06], [1.43, 14.14, 9.01], [0.0, 14.14, 11.03], [1.43, 12.12, 11.04], [0.02, 12.12, 13.08], [1.41, 14.15, 13.04], [0.0, 14.14, 15.1], [1.48, 12.14, 15.14], [0.01, 12.16, 17.06], [-4.23, 6.07, 17.11], [2.86, 6.06, 7.08], [-1.43, 12.13, 6.95], [2.86, 4.04, 9.06], [4.28, 6.06, 9.01], [2.86, 6.06, 11.03], [-1.43, 12.12, 11.04], [-2.85, 12.1, 13.05], [-1.41, 14.13, 13.04], [2.87, 6.01, 14.98], [-1.42, 12.11, 15.08], [-2.87, 12.1, 17.05], [4.22, 6.06, 17.11], [2.86, 10.1, 7.08], [4.29, 8.09, 6.95], [2.86, 8.08, 9.06], [4.28, 10.1, 9.01], [2.86, 10.1, 11.03], [4.29, 8.08, 11.04], [2.86, 8.06, 13.07], [4.29, 10.1, 13.02], [2.86, 10.1, 14.95], [4.24, 8.06, 15.14], [2.63, 7.98, 17.95], [4.22, 10.04, 17.13], [-1.94, 8.74, 31.27], [-1.62, 10.98, 31.47], [-4.16, 9.19, 29.07], [-1.94, 8.74, 29.11], [-1.94, 8.74, 26.79], [-2.26, 6.49, 26.79], [-4.16, 9.19, 24.49], [-1.94, 8.74, 24.49], [-1.92, 8.73, 22.19], [-4.16, 9.18, 22.12], [-4.15, 9.15, 19.82], [-1.94, 8.74, 20.0], [0.6, 10.53, 31.27], [0.92, 12.78, 31.47], [-1.62, 10.98, 29.07], [0.6, 10.53, 29.11], [0.6, 10.53, 26.79], [0.28, 8.29, 26.79], [-1.62, 10.98, 24.49], [0.6, 10.53, 24.49], [0.59, 10.52, 22.19], [-1.63, 10.99, 22.12], [-1.64, 11.01, 19.82], [0.59, 10.49, 20.0], [-2.57, 4.25, 31.27], [-2.26, 6.49, 31.47], [0.92, 12.78, 29.07], [-2.57, 4.25, 29.11], [-2.57, 4.25, 26.79], [2.82, 10.08, 26.79], [0.92, 12.78, 24.49], [-2.57, 4.25, 24.49], [-2.56, 4.25, 22.17], [0.92, 12.77, 22.11], [0.89, 12.74, 19.75], [-2.57, 4.24, 19.93], [-0.03, 6.04, 31.27], [0.28, 8.29, 31.47], [-2.26, 6.49, 29.07], [-0.03, 6.04, 29.11], [-0.03, 6.04, 26.79], [-0.35, 3.8, 26.79], [-2.26, 6.49, 24.49], [-0.03, 6.04, 24.49], [-0.03, 6.04, 22.16], [-2.26, 6.49, 22.11], [-2.3, 6.5, 19.78], [-0.03, 6.05, 19.98], [2.5, 7.84, 31.27], [2.82, 10.08, 31.47], [0.28, 8.29, 29.07], [2.51, 7.84, 29.11], [2.5, 7.84, 26.79], [2.19, 5.59, 26.79], [0.28, 8.29, 24.49], [2.5, 7.84, 24.49], [2.49, 7.84, 22.17], [0.28, 8.28, 22.13], [0.24, 8.28, 19.57], [2.5, 7.85, 19.93], [-0.67, 1.55, 31.27], [-0.35, 3.8, 31.47], [2.82, 10.08, 29.07], [-0.67, 1.55, 29.11], [-0.67, 1.55, 26.79], [4.73, 7.39, 26.79], [2.82, 10.08, 24.49], [-0.67, 1.55, 24.49], [-0.66, 1.57, 22.19], [2.82, 10.08, 22.14], [2.82, 10.09, 19.85], [-0.66, 1.6, 20.0], [1.87, 3.35, 31.27], [2.19, 5.59, 31.47], [-0.35, 3.8, 29.07], [1.87, 3.35, 29.11], [1.87, 3.35, 26.79], [-4.16, 9.19, 26.79], [-0.35, 3.8, 24.49], [1.87, 3.35, 24.49], [1.85, 3.35, 22.19], [-0.35, 3.81, 22.13], [-0.31, 3.81, 19.58], [1.87, 3.35, 20.0], [-1.3, 13.23, 31.27], [4.73, 7.39, 31.47], [2.19, 5.59, 29.07], [-1.3, 13.23, 29.11], [-1.3, 13.23, 26.79], [-1.62, 10.98, 26.79], [2.19, 5.59, 24.49], [-1.3, 13.23, 24.49], [-1.3, 13.24, 22.2], [2.19, 5.6, 22.11], [2.23, 5.59, 19.78], [-1.3, 13.25, 19.99], [-4.48, 6.94, 31.27], [-4.16, 9.19, 31.47], [4.73, 7.39, 29.07], [-4.48, 6.94, 29.11], [-4.48, 6.94, 26.79], [0.92, 12.78, 26.79], [4.73, 7.39, 24.49], [-4.48, 6.94, 24.49], [-4.48, 6.93, 22.2], [4.73, 7.4, 22.11], [4.76, 7.43, 19.77], [-4.48, 6.91, 19.99]], "largest_force_eV_per_A": 0.01}, "run_times": ["structure search with the learned potential PET-MAD and D3 (204 atoms): 169 s on 16 vCPUs (Intel Xeon).", "r²SCAN+rVV10 relaxation of a slab in our DFT code, 3 runs (96 to 204 atoms): 63 to 398 s each on 16 vCPUs (AMD EPYC).", "r²SCAN+rVV10 single point of a slab in our DFT code (204 atoms): 291 s on 60 vCPUs (AMD EPYC).", "r²SCAN+rVV10 single point of a slab in our DFT code, 2 runs (96 to 108 atoms): 49 to 105 s each on 16 vCPUs (AMD EPYC)."]}